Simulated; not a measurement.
{"formula": "C17H13Cl2NO4", "space_group": "P-1", "property": "orbital make-up of the electronic states", "method": {"name": "r²SCAN+rVV10, with Löwdin's projections of the states", "program": "our DFT code", "known_error": "In our tests on 61 crystals, our DFT code and VASP agreed within 0.05 eV on a centre and 1 point on a share nine times in ten, but another choice of orbitals often changes a share by 10 to 60% of itself, and typically moves a centre by 0.1 eV, or by 0.3 for an early metal's d and 0.7 for a metal's p."}, "notes": ["Our DFT code projects the states on free atoms' orbitals, made orthogonal by Löwdin's method, and our own script averages over energy, so counts and shares are approximate.", "A shell's centre is the mean energy of the middle 80% of its filled states, over all its element's atoms, and its marks are the means around their 10% and 90% points. Its count includes its share of the bonds, so a formally empty shell has one too.", "What a shell has below the lowest energy that is counted, as in the 2s bands of N, O and F, is left out, so its count can be short.", "Energies are from the valence-band top, and states are counted down to −12 eV. A shell may have gaps between its marks, so its centre is a mean and needn't be a level. Weight in a distant band can pull a mark far out, and the centre too.", "The shares of the highest filled and the lowest empty state are means over any states that are degenerate with them. Those within 0.3 eV can differ, since a flatter band nearby can outweigh that state.", "The rest of the states lies in shells that aren't named, such as most elements' outer s, or in no orbital, as between the atoms.", "The remaining notes are on the crystal's structure and ground state.", "In a crystal of molecules, the gap in r²SCAN+rVV10 was typically 35 to 45% narrower than by G₀W₀ in our tests."], "values": {"filled_shells": {"C 2p": {"electrons_per_atom": 2.6, "centre_eV": -5.13, "lower_mark_eV": -9.3, "upper_mark_eV": -1.3}, "H 1s": {"electrons_per_atom": 0.7, "centre_eV": -5.66, "lower_mark_eV": -9.9, "upper_mark_eV": -2.8}, "O 2p": {"electrons_per_atom": 4.4, "centre_eV": -4.09, "lower_mark_eV": -8.5, "upper_mark_eV": -1.2}, "N 2p": {"electrons_per_atom": 3.6, "centre_eV": -4.09, "lower_mark_eV": -9.8, "upper_mark_eV": -1.2}, "Cl 3p": {"electrons_per_atom": 5.1, "centre_eV": -3.31, "lower_mark_eV": -6.6, "upper_mark_eV": -1.6}}, "shares_within_0.3_eV_of_the_valence_band_top_percent": {"C 2p": 61, "O 2p": 22, "Cl 3p": 15, "the rest": 2}, "shares_within_0.3_eV_of_the_conduction_band_bottom_percent": {"C 2p": 81, "O 2p": 13, "N 2p": 1, "the rest": 4}, "shares_of_the_highest_filled_state_percent": {"C 2p": 63, "O 2p": 22, "Cl 3p": 13, "N 2p": 1, "H 1s": 1, "the rest": 2}, "shares_of_the_lowest_empty_state_percent": {"C 2p": 81, "O 2p": 13, "N 2p": 1, "H 1s": 1, "the rest": 4}}, "structure": {"cell": {"a": 7.65, "b": 7.99, "c": 13.688, "alpha": 100.44, "beta": 102.77, "gamma": 104.76}, "sites": [["C", "2i", 0.0101, 0.2055, 0.1494], ["C", "2i", 0.0162, 0.0153, 0.2681], ["C", "2i", 0.0819, 0.3793, 0.1325], ["C", "2i", 0.0897, 0.1784, 0.2457], ["C", "2i", 0.1356, 0.1175, 0.8024], ["C", "2i", 0.1432, 0.9293, 0.9228], ["C", "2i", 0.1665, 0.3879, 0.5644], ["C", "2i", 0.2139, 0.0873, 0.8969], ["C", "2i", 0.2163, 0.5132, 0.2066], ["C", "2i", 0.2347, 0.5469, 0.7322], ["C", "2i", 0.2744, 0.694, 0.1881], ["C", "2i", 0.3062, 0.4902, 0.3117], ["C", "2i", 0.3532, 0.3939, 0.575], ["C", "2i", 0.3802, 0.9208, 0.6264], ["C", "2i", 0.4234, 0.5619, 0.7494], ["C", "2i", 0.4887, 0.9894, 0.2663], ["C", "2i", 0.4843, 0.4832, 0.6696], ["H", "2i", 0.02, 0.4034, 0.0589], ["H", "2i", 0.0604, 0.3207, 0.491], ["H", "2i", 0.1321, 0.5748, 0.3766], ["H", "2i", 0.1931, 0.2421, 0.7836], ["H", "2i", 0.2049, 0.9061, 0.9964], ["H", "2i", 0.1836, 0.6054, 0.7936], ["H", "2i", 0.2581, 0.9696, 0.6137], ["H", "2i", 0.3314, 0.7763, 0.6156], ["H", "2i", 0.3642, 0.0339, 0.2514], ["H", "2i", 0.394, 0.3309, 0.5106], ["H", "2i", 0.4428, 0.9905, 0.7945], ["H", "2i", 0.453, 0.9478, 0.5682], ["H", "2i", 0.4781, 0.3656, 0.1759], ["O", "2i", 0.1905, 0.7402, 0.1167], ["O", "2i", 0.2368, 0.3007, 0.3172], ["O", "2i", 0.2718, 0.5944, 0.3911], ["O", "2i", 0.429, 0.8003, 0.2614], ["N", "2i", 0.1064, 0.4617, 0.6411], ["Cl", "2i", 0.1178, 0.9802, 0.3853], ["Cl", "2i", 0.411, 0.2537, 0.9808]], "relaxed_in": "r²SCAN+rVV10", "starting_structure": "a measured one from the Crystallography Open Database"}, "ground_state": {"method": "r²SCAN+rVV10", "program": "our DFT code", "energy_above_hull_meV_per_atom": 294, "magnetic_order": "none"}, "notes_on_the_results": {"notes": ["The remaining notes are on the crystal's structure and ground state.", "Its volume ends 7% smaller than in the measured structure from which it began. The calculation leaves out thermal and zero-point expansion."]}, "run_times": {"this_property": ["Our DFT code, r²SCAN+rVV10 single point with density of states (74 atoms, 48 k-points, 320-point k-mesh for the density of states): 5.0 min on 16 vCPUs (AMD EPYC)."]}}